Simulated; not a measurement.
{"formula": "Bi2MgRuO6", "space_group": "P2_1/c", "property": "band gap and magnetic moments under pressure", "method": {"name": "r²SCAN, from cells of slightly less and more volume with the shape and atoms relaxed, at 0 K", "program": "dft", "known_error": "In our tests of r²SCAN on nine mostly stiff crystals without moments, the gap's dE/d ln V was on average 1.0 eV from the measured one and its dE/dP 7 meV per GPa, though a soft crystal's error per GPa can be many times that, and those tests say nothing of a magnet's slopes."}, "notes": ["The slopes leave out spin–orbit coupling, which can change them.", "The remaining notes are on the crystal's structure and ground state.", "The magnetic orders were compared without spin–orbit coupling, which is strong on Ru, and can change which is lowest.", "r²SCAN can choose the wrong magnetic order, or give one to a crystal that really has none."], "caution": "Some of these results are doubtful; see the notes after them.", "structure": {"cell": {"a": 5.468, "b": 5.739, "c": 9.504, "beta": 123.51}, "sites": [["Bi", "4e", 0.2276, 0.0661, 0.7281], ["Mg", "2a", 0, 0, 0], ["Ru", "2d", 0.5, 0, 0.5], ["O", "4e", 0.1582, 0.0337, 0.2541], ["O", "4e", 0.1995, 0.6807, 0.0216], ["O", "4e", 0.3568, 0.223, 0.0517]], "relaxed_in": "r²SCAN", "starting_structure": "a calculated one from the Alexandria database"}, "values": {"gap_slope_with_pressure_meV_per_GPa": null, "gap_slope_with_log_volume_eV": null, "least_direct_gap_slope_with_log_volume_eV": null, "log_moment_slope_with_log_volume": 0.17, "hydrostatic_bulk_modulus_GPa": 110}, "ground_state": {"method": "r²SCAN", "program": "dft", "energy_above_hull_meV_per_atom": 24, "band_gap_eV": 0.83, "band_gap_with_spin_orbit_eV": 0.81, "magnetic_order": "antiferromagnetic"}, "notes_on_the_results": {"notes": ["With 2% less and more volume (steps of 0.02 in ln V), and the shape and atoms relaxed, in the same magnetic order, the pressure changes by +2.38 and −2.04 GPa, which is a bulk modulus of 110 GPa. Each 1% of volume changes a by 0.27%, b by 0.36% and c by 0.26%, and the angles too.", "The r²SCAN gap changes by −53 meV when squeezed and by +40 meV when stretched. Those make no single slope. The squeezed side alone gives a dE/d ln V of 2.63 eV and the stretched side 2.00, and neither counts as a result.", "The least direct gap changes by −45 meV when squeezed and by +36 meV when stretched. Those make no single slope. The squeezed side alone gives a dE/d ln V of 2.26 eV and the stretched side 1.79, and neither counts as a result.", "The integral of the spin density's size, which is 0.20 μB per atom, changes by −0.35% when squeezed and by +0.34% when stretched, so d ln m/d ln V is 0.17.", "The remaining notes are on the crystal's structure and ground state.", "The ground state's band edges weren't searched for again with spin–orbit coupling, so its gap with that may be too wide.", "Without a U, the gap in r²SCAN of a compound with moments on an open d shell can be several times too narrow."]}, "run_times": {"this_property": ["r²SCAN relaxation in a fixed cell, 9 runs (40 atoms, 80 k-points, spin-polarised): from 93 s (5 steps) to 2.8 min (7 steps) on 16 vCPUs (AMD EPYC), summing to 17 min.", "r²SCAN single point with band energies, 3 runs (40 atoms, 80 k-points, spin-polarised): from 43 s (bands at 38 k-points) to 57 s (bands at 74 k-points) on 16 vCPUs (AMD EPYC), summing to 2.5 min.", "Together these used 5.2 vCPU-hours."]}}